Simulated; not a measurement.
{"formula": "SrMnS2", "space_group": "P2_1/c", "property": "effective masses", "method": {"name": "r²SCAN without spin–orbit coupling or phonons, as the bare bands' conductivity masses, averaged over each edge's carriers at 300 K", "program": "The DFT code and BoltzTraP2 26.3.1", "known_error": "We have no test on magnets, whose masses depend strongly on the functional."}, "notes": ["A carrier's mass is the harmonic mean over directions.", "The distance to the next band is the least at one k-point, among the states within 0.1 eV of the edge.", "The moments are held in their order, which a real crystal may have lost at 300 K. Another order, even of nearly the same energy, can halve or double a heavy mass.", "The remaining notes are on the crystal's structure and ground state.", "A non-collinear magnetic order, of which none was calculated, may be lower.", "r²SCAN can choose the wrong magnetic order, or give one to a crystal that really has none."], "caution": "The crystal's structure or ground state is in some doubt; see the notes after the results.", "values": {"electron_mass_mₑ": 1.0, "electron_masses_by_direction_mₑ": {"at 10° from c": 0.64, "at 10° from the normal to the bc plane": 1.3, "along b": 1.6}, "electron_density_of_states_mass_mₑ": 1.0, "effective_density_of_conduction_states_at_300_K_per_cm3": 2.6e+19, "distance_to_the_next_conduction_band_of_its_spin_eV": 0.16, "hole_mass_mₑ": 2.1, "hole_masses_by_direction_mₑ": {"along b": 0.87, "at 7° from the normal to the ab plane": 4.3, "at 7° from a": 22}, "hole_density_of_states_mass_mₑ": 3.5, "effective_density_of_valence_states_at_300_K_per_cm3": 1.6e+20, "distance_to_the_next_valence_band_of_its_spin_eV": 0.0}, "structure": {"cell": {"a": 7.011, "b": 7, "c": 7.938, "beta": 106.7}, "sites": [["Sr", "4e", 0.2337, 0.2258, 0.0584], ["Mn", "4e", 0.2382, 0.748, 0.3108], ["S", "4e", 0.0031, 0.0007, 0.2627], ["S", "4e", 0.4294, 0.7214, 0.6096]], "relaxed_in": "r²SCAN", "starting_structure": "a calculated one from the Alexandria database"}, "ground_state": {"method": "r²SCAN", "program": "dft", "energy_above_hull_meV_per_atom": 31, "magnetic_order": "antiferromagnetic"}, "notes_on_the_results": {"notes": ["The magnetic cell is twice as large as the crystal's primitive cell. That folds the bands, so the next band can be the same one, brought from another wavevector.", "The remaining notes are on the crystal's structure and ground state.", "Without a U, the gap in r²SCAN of a compound with moments on an open d shell can be several times too narrow."]}, "run_times": {"this_property": ["r²SCAN single point with band energies, 8 runs (32 atoms, 60 k-points, spin-polarised): from 41 s (bands at 26 k-points) to 2.7 min (bands at 160 k-points) on 16 vCPUs (AMD EPYC), summing to 16 min.", "BoltzTraP2, band interpolation and Boltzmann transport (32 atoms, 24 bands, 472 irreducible k-points): 24 s on 4 vCPUs (AMD EPYC).", "Together these used 4.2 vCPU-hours."]}}